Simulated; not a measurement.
{"formula": "CsLiSO4", "space_group": "P2_1/c", "property": "band gap", "method": {"name": "HSE06, without phonons or spin–orbit coupling, but for the values that name the coupling", "program": "dft"}, "notes": ["Coordinates of k are in the reciprocal axes of the conventional cell."], "values": {"band_gap_eV": 7.25, "gap_type": "indirect", "valence_top_at": "zone-boundary point k = (0.5, 0, 0)", "conduction_bottom_at": "Γ", "least_direct_gap_eV": 7.29, "least_direct_gap_at": "Γ", "band_gap_with_spin_orbit_eV": 7.25}, "structure": {"cell": {"a": 5.44, "b": 8.904, "c": 10.833, "beta": 119.86}, "sites": [["Cs", "4e", 0.0358, -0.0012, 0.2801], ["Li", "4e", 0.3381, 0.6781, 0.5846], ["S", "4e", 0.3271, 0.2013, 0.0815], ["O", "4e", 0.0362, 0.2532, 0.9788], ["O", "4e", 0.3359, 0.0358, 0.0862], ["O", "4e", 0.4087, 0.2392, 0.7243], ["O", "4e", 0.4742, 0.7415, 0.964]], "relaxed_in": "r²SCAN", "starting_structure": "a calculated one from the Materials Project"}, "ground_state": {"method": "r²SCAN", "program": "dft", "energy_above_hull_meV_per_atom": 0, "band_gap_eV": 6.19, "magnetic_order": "none"}, "notes_on_the_results": {"notes": ["Spin–orbit coupling doesn't change the gap in r²SCAN on this structure, and so is taken not to change HSE06's."], "on_the_method": {"known_error": "In our tests on 19 crystals other than halides to which it gave over 6 eV, HSE06 missed the measured gap, mostly an edge of absorption, by 0.65 eV on average, and was usually too narrow."}}, "run_times": {"this_property": ["HSE06 single point with band energies (28 atoms, 18 k-points, bands at 6 k-points): 43 s on 16 vCPUs (AMD EPYC).", "r²SCAN+SOC single point with band energies (28 atoms, 24 k-points, with a search for the band edges over many further k-points): 30 s on 16 vCPUs (AMD EPYC).", "Together these used 19 vCPU-minutes.", "Of these, the runs added for a study of the band edges with spin–orbit coupling (methods run: r²SCAN+SOC) used 8.0 vCPU-minutes.", "A calculation may also rest on runs that weren't added for it."]}}